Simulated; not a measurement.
{"formula": "Sc4NiRh2Ag", "space_group": "R-3m", "property": "plasma frequency and Fermi velocity", "method": {"name": "r²SCAN", "program": "The DFT code and BoltzTraP2 26.3.1", "known_error": "In our tests on 28 metals, its plasma frequencies missed the measured ones by 13% in the median and were mostly too high, most of all in the magnets Fe and FeSn, at 1.7 and 2.6 times the measured."}, "notes": ["BoltzTraP2 interpolated the bands from 396 irreducible k-points. The sums over the Fermi surface are at 300 K, without spin–orbit coupling. The plasma frequency is Drude's, unscreened. All electrons are taken to have one mean free path λ, which isn't calculated. Correlations that make electrons heavier are left out."], "values": {"plasma_frequency_eV": 4.83, "rms_fermi_velocity_1e5_m_per_s": 5.08, "resistivity_times_mean_free_path_1e-16_ohm_m2": 11.1, "lowest_plasma_frequency_eV": 4.83, "highest_plasma_frequency_eV": 4.84, "resistivity_times_mean_free_path_along_best_axis_1e-16_ohm_m2": 11.1, "resistivity_times_mean_free_path_along_worst_axis_1e-16_ohm_m2": 11.1}, "structure": {"cell": {"a": 4.589, "c": 22.565}, "sites": [["Sc", "6c", 0, 0, 0.12], ["Sc", "6c", 0, 0, 0.3712], ["Ni", "3a", 0, 0, 0], ["Rh", "6c", 0, 0, 0.2506], ["Ag", "3b", 0, 0, 0.5]], "relaxed_in": "r²SCAN", "starting_structure": "a calculated one from the Alexandria database"}, "ground_state": {"method": "r²SCAN", "program": "dft", "energy_above_hull_meV_per_atom": 35, "magnetic_order": "none"}, "notes_on_the_results": {"notes": ["The plasma frequency is 4.83 eV in the ab plane and 4.84 along c, with a root mean square of 4.83. On their own k-mesh, these sums have 0.59 states per eV and atom at the Fermi level."]}, "run_times": {"this_property": ["r²SCAN single point with band energies, 2 runs (8 atoms, 392 k-points): 15 s (bands at 58 k-points) and 20 s (bands at 144 k-points) on 4 vCPUs (AMD EPYC).", "r²SCAN single point with band energies, 3 runs (8 atoms, 392 k-points): from 14 s (bands at 320 k-points) to 16 s (bands at 396 k-points) on 16 vCPUs (AMD EPYC), summing to 45 s.", "BoltzTraP2, band interpolation and Boltzmann transport, 3 runs (8 atoms): from 5 s (4 bands, 58 irreducible k-points) to 6 s (5 bands, 396 irreducible k-points) on 4 vCPUs (AMD EPYC), summing to 17 s.", "Together these used 15 vCPU-minutes."]}}